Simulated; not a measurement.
{"formula": "C16H16N2S2", "space_group": "P-1", "property": "spin–orbit splittings at the band edges", "method": {"name": "r²SCAN with spin–orbit coupling", "program": "dft", "known_error": "In our tests on 11 semiconductors with no atom heavier than tellurium, r²SCAN's split-off energies were typically 5% under the measured ones (in Carrier and Wei, arXiv:cond-mat/0403409), while its gaps are usually too narrow, and its spin splittings have had only one test against measurement (Sakano et al., arXiv:1205.3005)."}, "notes": ["The bands, and so the gap, were made self-consistent with spin–orbit coupling, with no atom moved.", "The crystal has an inversion, which with time reversal keeps every level twofold, so no band's spins are split.", "Coordinates of k are in the reciprocal axes of the conventional cell.", "The remaining notes are on the crystal's structure and ground state.", "In a crystal of molecules, the gap in r²SCAN+rVV10 was typically 35 to 45% narrower than by G₀W₀ in our tests."], "values": {"r²SCAN_gap_without_the_coupling_eV": 2.83, "r²SCAN_gap_with_the_coupling_eV": 2.83, "valence_top_at": "near k = (−0.04, 0.13, 0.13)", "conduction_bottom_at": "zone-boundary point k = (0.5, −0.5, 0)", "valence_spin_splitting_meV": 0, "valence_spin_splitting_coefficient_α_eV_Å": 0, "conduction_spin_splitting_meV": 0, "conduction_spin_splitting_coefficient_α_eV_Å": 0}, "structure": {"cell": {"a": 8.583, "b": 9.204, "c": 10.257, "alpha": 106.85, "beta": 98.86, "gamma": 102.45}, "sites": [["C", "2i", 0.0219, 0.2835, 0.3524], ["C", "2i", 0.0553, 0.7052, 0.1662], ["C", "2i", 0.0996, 0.254, 0.8683], ["C", "2i", 0.1012, 0.1306, 0.9214], ["C", "2i", 0.15, 0.8001, 0.6586], ["C", "2i", 0.1855, 0.9254, 0.607], ["C", "2i", 0.201, 0.4386, 0.2451], ["C", "2i", 0.2175, 0.6109, 0.3277], ["C", "2i", 0.2469, 0.3426, 0.8551], ["C", "2i", 0.2475, 0.0976, 0.9626], ["C", "2i", 0.2792, 0.7498, 0.7151], ["C", "2i", 0.3462, 0.9986, 0.6118], ["C", "2i", 0.3932, 0.3098, 0.8969], ["C", "2i", 0.3938, 0.188, 0.9512], ["C", "2i", 0.4399, 0.8211, 0.7166], ["C", "2i", 0.4739, 0.9457, 0.6653], ["H", "2i", -0.0034, 0.6759, 0.3429], ["H", "2i", -0.0142, 0.0613, 0.9284], ["H", "2i", 0.0438, 0.6977, 0.8406], ["H", "2i", 0.086, 0.966, 0.5652], ["H", "2i", 0.2014, 0.4248, 0.136], ["H", "2i", 0.2252, 0.625, 0.4378], ["H", "2i", 0.2473, 0.4403, 0.8164], ["H", "2i", 0.2476, 0.0004, 1.0024], ["H", "2i", 0.2532, 0.6503, 0.7523], ["H", "2i", 0.3046, 0.4047, 0.2918], ["H", "2i", 0.3297, 0.6852, 0.3175], ["H", "2i", 0.3713, 0.098, 0.5743], ["H", "2i", 0.4003, -0.0024, 0.3314], ["H", "2i", 0.4613, 0.2212, 0.2426], ["H", "2i", 0.5078, 0.379, 0.8878], ["H", "2i", 0.5083, 0.1619, 0.9824], ["N", "2i", 0.0489, 0.3341, 0.2467], ["N", "2i", 0.0785, 0.6636, 0.2799], ["S", "2i", 0.1701, 0.3158, 0.4938], ["S", "2i", 0.1903, 0.7086, 0.0638]], "relaxed_in": "r²SCAN+rVV10", "starting_structure": "a measured one from the Crystallography Open Database"}, "ground_state": {"method": "r²SCAN+rVV10", "program": "dft", "energy_above_hull_meV_per_atom": 161, "magnetic_order": "none"}, "notes_on_the_results": {"notes": ["Without the coupling, neither edge is a threefold level that lies clear of the other bands, so no split-off energy is given.", "The remaining notes are on the crystal's structure and ground state.", "Its volume ends 6% smaller than in the measured structure from which it began. The calculation leaves out thermal and zero-point expansion."]}, "run_times": {"this_property": ["r²SCAN single point, 2 runs (72 atoms): 18 s (18 k-points) and 29 s (60 k-points) on 16 vCPUs (Intel Xeon).", "r²SCAN single point with band energies, 2 runs (72 atoms, 18 k-points): 26 s (bands at 30 k-points) and 50 s (bands at 69 k-points) on 16 vCPUs (Intel Xeon).", "r²SCAN+SOC single point with band energies (72 atoms, 18 k-points, with a search for the band edges over many further k-points): 49 s on 16 vCPUs (AMD EPYC).", "Together these used 46 vCPU-minutes."]}}